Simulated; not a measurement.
{"formula": "Cs2NaC6N9", "space_group": "P6_3/m", "property": "band gap under pressure", "method": {"name": "r²SCAN, from cells of slightly less and more volume with the shape and atoms relaxed, at 0 K", "program": "dft", "known_error": "In our tests of r²SCAN on nine mostly stiff crystals without moments, the gap's dE/d ln V was on average 1.0 eV from the measured one and its dE/dP 7 meV per GPa, though a soft crystal's error per GPa can be many times that."}, "notes": ["The remaining notes are on the crystal's structure and ground state.", "The gap in r²SCAN is typically 20 to 30% too narrow, by our tests."], "values": {"gap_slope_with_pressure_meV_per_GPa": 91.1, "gap_slope_with_log_volume_eV": -1.38, "least_direct_gap_slope_with_log_volume_eV": -1.47, "hydrostatic_bulk_modulus_GPa": 15.1}, "structure": {"cell": {"a": 7.01, "c": 14.721}, "sites": [["Cs", "4f", "1/3", "2/3", 0.0716], ["Na", "2b", 0, 0, 0], ["C", "12i", 0.1442, 0.3403, 0.6726], ["N", "6h", 0.357, 0.2907, 0.25], ["N", "12i", 0.13, 0.8025, 0.5984]], "relaxed_in": "r²SCAN", "starting_structure": "a calculated one from the Materials Project"}, "ground_state": {"method": "r²SCAN", "program": "dft", "energy_above_hull_meV_per_atom": 118, "band_gap_eV": 4.93, "magnetic_order": "none"}, "notes_on_the_results": {"notes": ["With 2% less and more volume (steps of 0.02 in ln V), and the shape and atoms relaxed, the pressure changes by +0.33 and −0.28 GPa, which is a bulk modulus of 15.1 GPa. Each 1% of volume changes a by 0.45% and c by 0.10%.", "The r²SCAN gap changes by +27 meV when squeezed and by −28 meV when stretched, so dE/d ln V is −1.38 eV and dE/dP is 91.1 meV per GPa.", "The least direct gap changes by +29 meV when squeezed and by −30 meV when stretched, so its dE/d ln V is −1.47 eV and its dE/dP is 96.9 meV per GPa."]}, "run_times": {"this_property": ["r²SCAN relaxation in a fixed cell, 5 runs (36 atoms, 81 k-points): from 11 s (1 step) to 32 s (5 steps) on 16 vCPUs (AMD EPYC), summing to 1.8 min.", "r²SCAN single point with band energies, 3 runs (36 atoms, 32 k-points): from 12 s (bands at 15 k-points) to 15 s (bands at 16 k-points) on 16 vCPUs (AMD EPYC), summing to 40 s.", "Together these used 39 vCPU-minutes."]}}